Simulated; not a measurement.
{"formula": "TmNiGa2", "space_group": "Cmcm", "property": "surface energy and work function", "of": {"face": "(0 2 1)", "termination": "Tm, with Ga at 0.65 Å beneath it as cut"}, "method": {"name": "r²SCAN on a slab", "program": "our DFT code", "known_error": "In our r²SCAN tests, work functions were 0.2 eV too low on average and up to 0.7 (37 faces of 16 crystals), and five elements' mean surface energies within 21% of measurement; compounds' are untested."}, "notes": ["The slab has no spin, so any moment that Ni would take up at the face is left out.", "The surface stress is rough: in our test on one face of a metal, it went from 0.8 to 1.9 N/m with the mesh and the thickness.", "The cut breaks 24.0 Tm–Ga (2.93 to 3.08 Å), 12.0 Tm–Ni (2.96 Å), 9.0 Ga–Ga (2.90 to 3.02 Å), 6.0 Ni–Ga (2.47 Å) and 3.0 Tm–Tm (3.58 Å) bonds per nm², for the two new faces together.", "The slab is bare and stoichiometric. A learned potential (PET-OMat) chose its cut and starting positions, from which r²SCAN relaxed it. A reconstruction may have been missed, and no other thickness was tried.", "The remaining notes are on the crystal's structure and ground state.", "Tm is calculated as trivalent, with its 4f electrons held in the core, so their moment and levels are left out. Its PAW file is pslibrary's, regenerated with an added f projector that was set by agreement with VASP."], "caution": "The crystal's structure or ground state is in some doubt; see the notes after the results.", "structure": {"cell": {"a": 4.073, "b": 9.854, "c": 6.556}, "sites": [["Tm", "4c", 0, 0.0734, 0.25], ["Ni", "4c", 0, 0.7908, 0.25], ["Ga", "8f", 0, 0.3575, 0.0536]], "relaxed_in": "r²SCAN", "starting_structure": "a calculated one from the Materials Project", "slab": {"atoms": 24, "thickness_A": 11.8, "surface_cell": {"a": 4.07, "b": 8.45, "gamma": 76.1}}}, "values": {"surface_energy_J_per_m2": 1.53, "work_function_eV": 3.71, "tensile_surface_stress_averaged_over_directions_N_per_m": 2.2, "outer_atoms_move_out_from_slab_middle_A": {"Tm": -0.13}}, "ground_state": {"method": "r²SCAN", "program": "our DFT code", "energy_above_hull_meV_per_atom": 0, "magnetic_order_without_4f_moments": "none"}, "notes_on_the_results": {"notes": ["The remaining notes are on the crystal's structure and ground state.", "Learned potentials relaxed some other structures of this formula and put them higher, and DFT didn't calculate them, so one may still be lower."]}, "run_times": {"this_property": ["The learned potential PET-OMat, first guess at the structure, which DFT may not use (8 atoms): 9 s on 4 vCPUs (AMD EPYC).", "The learned potential PET-OMat, screening and relaxations of candidate slabs, 3 runs (at most 112 atoms): from 33 s (1 face) to 2.5 min (13 faces) on 16 vCPUs, summing to 3.7 min.", "Our DFT code, r²SCAN relaxation in a fixed cell, 3 runs (cell with vacuum, 5 steps): from 23 s (16 atoms, 81 k-points) to 45 s (24 atoms, 45 k-points) on 16 vCPUs (AMD EPYC), summing to 99 s.", "Our DFT code, r²SCAN single point, 6 runs: from 15 s (8 atoms, 1,764 k-points) to 64 s (24 atoms, 98 k-points, cell with vacuum) on 16 vCPUs, summing to 3.6 min.", "Together these used 2.4 vCPU-hours.", "These runs were for 3 cuts of its faces together."]}}